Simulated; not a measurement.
{"series": "Ni(acac)2* + H* → Ni(acac)* + Hacac* (Hacac is acetylacetone (enol), C5H8O2) (acac is acetylacetonate, C5H7O2) on NiSi(111)", "what_changes": "the layer that covers the face", "about": "These values are gathered from the members' own records, and the series may have further members that aren't given here. A pair of members is compared in the methods that have both. The methods disagree on it if two put it in opposite orders, each by more than any stated margin, and it's otherwise too close to tell if one is within that margin. Signs are counted likewise. A percentage is null where the mean size is within the margin. Agreement between methods doesn't show that they're right.", "quantities": [{"quantity": "the top above the reactants, in eV", "methods_and_checks": ["Plane-wave PAW DFT. rev-vdW-DF2 made the structures and vibrations, from starts that learned potentials proposed, and r²SCAN+rVV10, optB88-vdW and RPBE are single points on those structures. optB88-vdW is close kin to rev-vdW-DF2, so their agreement shows little. RPBE has no dispersion, so it binds large fragments too weakly, to the slab and to each other. A star marks what is adsorbed. Energies are electronic, with no zero-point energy unless they say so. PET-MAD ran with D3 dispersion. A covered cell keeps its whole layer, and no barrier to getting through that is counted. Against 15 barriers of small molecules on Ru, Rh, Ir and NiAl, derived from measurements (three are those of functionals that match molecular beams, one of them RPBE), the mean absolute error was 0.41 eV (46% of the mean size) in rev-vdW-DF2, 0.50 (55%) in r²SCAN+rVV10, 0.35 (39%) in optB88-vdW and 0.16 (18%) in RPBE. On average rev-vdW-DF2 put the 7 from the gas 0.56 eV (77%) too low, the 5 splittings on the surface 0.29 eV (31%) too low and the 3 recombinations 0.28 eV (22%) too high. In rev-vdW-DF2, 29 differences between them of over 0.2 eV (0.87 on average) were 58% off, and 86% had the right sign. So rev-vdW-DF2 missed our pass mark (0.2 eV and 25%, with differences under 50% off and 85% right in sign). RPBE met it. Trends between faces are barely tested. No measured case had a halogen, a precursor or a large ligand, or was on Mo or a silicide. That check is of clean faces. Among spectators only two values were checked, water's binding among O on Ru and CO's barrier to burning among O on Rh (with 0.44 of a layer, against the measured 0.5), and the mean absolute error was 0.18 eV (20% of the mean size) in rev-vdW-DF2, 0.33 (37%) in r²SCAN+rVV10, 0.18 (21%) in optB88-vdW and 0.27 (30%) in RPBE. These are too few for a pass."], "members": [{"member": "none", "note": "On the lowest proposed path DFT couldn't converge this step's saddle, so the barrier is only an estimate, which may be too high or too low.", "rev-vdW-DF2": 0.71, "r²SCAN+rVV10": 1.01, "optB88-vdW": 0.87, "RPBE": 0.7}, {"member": "H*, 4 in the cell, or 2.6 a nm²", "note": "On the lowest proposed path DFT couldn't converge this step's saddle, so the barrier is only an estimate, which may be too high or too low. Its own record lists doubts. ", "r²SCAN+rVV10": 1.71, "optB88-vdW": 1.6, "RPBE": 1.74}]}]}